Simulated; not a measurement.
{"formula": "UCo", "space_group": "I2_13", "property": "plasma frequency and Fermi velocity", "method": {"name": "r²SCAN", "program": "The DFT code and BoltzTraP2 26.3.1", "known_error": "In our tests on 28 metals, its plasma frequencies missed the measured ones by 13% in the median and were mostly too high, most of all in the magnets Fe and FeSn, at 1.7 and 2.6 times the measured."}, "notes": ["BoltzTraP2 interpolated the bands from 1693 irreducible k-points. The sums over the Fermi surface are at 300 K, without spin–orbit coupling. The plasma frequency is Drude's, unscreened. All electrons are taken to have one mean free path λ, which isn't calculated. Correlations that make electrons heavier are left out.", "In reality an actinide's 5f bands are much changed by spin–orbit coupling and by correlation, which are left out, so these figures are only a rough guide wherever those bands reach the Fermi level.", "The remaining notes are on the crystal's structure and ground state.", "DFT can miss strong correlation in the 5f bands of uranium, so the real states at the Fermi level may be quite different."], "caution": "The crystal's structure or ground state is in some doubt; see the notes after the results.", "values": {"plasma_frequency_eV": 1.14, "rms_fermi_velocity_1e5_m_per_s": 1.06, "resistivity_times_mean_free_path_1e-16_ohm_m2": 46.0}, "structure": {"cell": {"a": 6.258}, "sites": [["U", "8a", 0.0349, 0.0349, 0.0349], ["Co", "8a", 0.2968, 0.2968, 0.2968]], "relaxed_in": "r²SCAN", "starting_structure": "a measured one from the Crystallography Open Database"}, "ground_state": {"method": "r²SCAN", "program": "dft", "energy_above_hull_meV_per_atom": 0, "magnetic_order": "none"}, "notes_on_the_results": {"notes": ["On their own k-mesh, these sums have 0.68 states per eV and atom at the Fermi level.", "The remaining notes are on the crystal's structure and ground state.", "Spin–orbit coupling takes the ground state's density of states at the Fermi level from 0.84 to 1.24 per eV per atom. So large a change may come from a sharp peak, and is then unreliable."]}, "run_times": {"this_property": ["r²SCAN single point with band energies, 2 runs (8 atoms, 8×8×8 k-mesh): 46 s (bands at 98 k-points) and 50 s (bands at 45 k-points) on 4 vCPUs (AMD EPYC).", "r²SCAN single point with band energies, 8 runs (8 atoms, 8×8×8 k-mesh): from 30 s (bands at 249 k-points) to 56 s (bands at 663 k-points) on 16 vCPUs (AMD EPYC), summing to 5.2 min.", "BoltzTraP2, band interpolation and Boltzmann transport, 5 runs (8 atoms, 10 bands): from 5 s (45 irreducible k-points) to 30 s (1,693 irreducible k-points) on 4 vCPUs (AMD EPYC), summing to 55 s.", "Together these used 94 vCPU-minutes."]}}